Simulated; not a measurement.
{"fragment": "Sc(Me-amd)Cp2", "formula": "ScC14H19N2", "covered_by": "Sc*, 21 in the cell, or 10.3 a nm²", "abbreviations": {"Me-amd": "N,N'-dimethylacetamidinate, C4H9N2", "Cp": "cyclopentadienyl, C5H5"}, "face": "Al₃Sc(111)", "about": "Part of a network of reactions for the thermal atomic layer deposition of Al3Sc on itself. The slab was cut from the crystal at rev-vdW-DF2's lattice (a = 4.094 Å), and is 7.3 Å thick, with its lowest 50% of atoms held and Al and Sc outermost. In rev-vdW-DF2 it had the lowest surface energy of 9 endings of 5 low-index faces that aren't polar, each in its smallest cell, at chemical potentials midway between those of the film's equilibria with its two neighbouring solids. In rev-vdW-DF2's tests of this slab with Cl, CO and an adatom, a finer k-mesh than the energies' moved an energy of adsorption by up to 0.03 eV (2.3%), a wider cell (where the site was the same) by 0.04 eV (2.8%), and more held layers by 0.11 eV (7.6%), where the percentages are of those energies' mean size.", "method": "Plane-wave PAW DFT in our DFT code. rev-vdW-DF2 made the structures and vibrations, from starts that learned potentials proposed, and r²SCAN+rVV10, optB88-vdW and RPBE are single points on those structures. optB88-vdW is close kin to rev-vdW-DF2, so their agreement shows little. RPBE has no dispersion, so it binds large fragments too weakly, to the slab and to each other. A star marks what is adsorbed. Energies are electronic, with no zero-point energy unless they say so. PET-MAD ran with D3 dispersion. The slab is Al84Sc28, with its lowest 56 atoms held, in a cell of 2.03 nm² by 30 Å, with a dipole correction. Its k-mesh is 2×2 shifted for structures and 2×2 shifted for energies, which are extrapolated from a Gaussian smearing of 0.2 eV. Each energy had a search for lower electronic states. rev-vdW-DF2's also tested for a magnet, and the other methods have spin only where it found one. But r²SCAN+rVV10, which favours magnets, was tried with spin on this layer in any case. In a bond or a structure the slab's atoms are marked (s) and the layer's (l), and z is from the slab's highest atom under the layer alone. Atoms count as bonded within 1.22 times the sum of their covalent radii plus 0.1 Å, and hollows of different stacking aren't told apart. Wavenumbers are with the slab held still, so by the reduced mass the stretch of a bond to one of its atoms is too low, by up to about half where that atom is much the lighter. The layer is held still too, so the stretch of a heavy atom's bond to one of its light atoms can be several times too low. The layer serves as the surface. Its atoms stay near their places in the lowest arrangement found in which all touch the slab, and none of the slab's moves by over about 1.8 Å. Each energy is taken against that layer alone. Whatever the equation names is added to the whole layer. Whether such a layer would form, or last at a process's temperature, isn't tested here.", "the_layer_alone_in_rev-vdW-DF2": {"copies_by_their_bonds": {"Sc to 3 Al": 14, "Sc to 1 Sc": 7}, "contacts_of_bonding_length_between_copies": {"Sc–Sc": 63}}, "known_errors": ["Against 9 binding energies of H, O and small molecules on Ru, Rh and Ir, derived from measurements, the mean absolute error was 0.33 eV (29% of the mean size) in rev-vdW-DF2, 0.49 (43%) in r²SCAN+rVV10, 0.33 (29%) in optB88-vdW and 0.29 (25%) in RPBE. In rev-vdW-DF2, all of them were too strong. RPBE's error is mostly that of NH₃ and two alkanes, which it binds too weakly or not at all. In rev-vdW-DF2, 7 differences between them of over 0.2 eV (0.61 on average) were 25% off, and 100% had the right sign. So rev-vdW-DF2 missed our pass mark (0.2 eV and 25%, with differences under 50% off and 85% right in sign). Trends between faces are barely tested. No measured case had a halogen, a precursor or a large ligand, or was on Mo or a compound.", "In all 26 whole reactions that were checked against tabulated enthalpies (of metal halides, carbonyls and RuO₄), all four methods put the way from the gaseous precursor to the film too far uphill, by a mean 1.6 to 1.9 eV a molecule (47% to 57% of the mean size). Their spread doesn't show this error, and how it's shared among the steps is unknown.", "That check is of clean faces. Among spectators only two values were checked, water's binding among O on Ru and CO's barrier to burning among O on Rh (with 0.44 of a layer, against the measured 0.5), and the mean absolute error was 0.18 eV (20% of the mean size) in rev-vdW-DF2, 0.33 (37%) in r²SCAN+rVV10, 0.18 (21%) in optB88-vdW and 0.27 (30%) in RPBE. These are too few for a pass.", "A lower arrangement may exist. A fragment that is no step's reactant has seldom had such a start.", "Of 161 random states and tops on covered faces, a search twice as long from another seed found one lower by over 0.1 eV for 29 (18%), by 1.12 eV at most, and only a higher one for 25. It found one for 1 of the 2 that had none.", "In 14 random cases with no spin in the narrower cells, VASP's r²SCAN+rVV10 gave the saddles' heights over their two ends within 0.008 eV of this program's on average (1.0% of their mean size), and 0.04 eV at worst."], "search": "The learned potential PET-MAD relaxed 112 starts, and then 96 changes to the lowest. The starts brought the free molecule down onto the layer, and as that could bond its centre to the surface, 72 more were docked. Another learned potential relaxed the lowest again, with more starts. DFT relaxed 5 of the proposed structures. The given state is from one that was taken from the path of a step.", "reaction": "Sc(Me-amd)Cp2(g) → Sc(Me-amd)Cp2*", "its_energy_eV": {"covered": {"rev-vdW-DF2": -4.18, "r²SCAN+rVV10": -4.17, "optB88-vdW": -4.25, "RPBE": -1.29, "range": "2.96 eV, 85% of their mean size (0.08 eV without RPBE)", "signs": "agree"}, "clean": {"rev-vdW-DF2": -1.25, "r²SCAN+rVV10": -1.29, "optB88-vdW": -1.32, "RPBE": 0.13}}, "rise_from_the_clean_face_eV": {"rev-vdW-DF2": -2.93, "r²SCAN+rVV10": -2.87, "optB88-vdW": -2.94, "RPBE": -1.42, "range": "1.52 eV, 60% of their mean size (0.07 eV without RPBE)", "signs": "agree"}, "in_rev-vdW-DF2": {"bonded": "Sc to 4 Sc; N to 1 Sc (×2); C to 3 Sc (×2); C to 1 Sc (×4); H to 1 Sc (×3); C to 2 Sc (×2)", "bonded_on_the_clean_face": "C to 1 Sc (×5)", "bonds_to_the_slab_Å": {"Sc1–Sc(l)": [3.37, 3.45, 3.55, 3.65], "N6–Sc(l)": [2.09], "C7–Sc(l)": [2.48, 2.56, 2.65], "C8–Sc(l)": [2.53], "H10–Sc(l)": [2.26], "N12–Sc(l)": [2.17], "C13–Sc(l)": [2.69], "C27–Sc(l)": [2.44], "C29–Sc(l)": [2.33, 2.58], "H30–Sc(l)": [2.16], "C31–Sc(l)": [2.39, 2.49, 2.5], "H32–Sc(l)": [2.06], "C33–Sc(l)": [2.33, 2.57], "C35–Sc(l)": [2.46]}, "own_bonds_Å": {"Sc1–N6": 2.27, "C2–N6": 1.47, "Sc1–C7": 2.79, "N6–C7": 1.48, "C7–C8": 1.51, "Sc1–N12": 2.15, "C7–N12": 1.47, "N12–C13": 1.42, "C13–H16": 1.18, "Sc1–C17": 2.48, "Sc1–C19": 2.48, "C17–C19": 1.42, "Sc1–C21": 2.48, "C19–C21": 1.42, "Sc1–C23": 2.5, "C21–C23": 1.42, "Sc1–C25": 2.5, "C17–C25": 1.42, "C23–C25": 1.42, "Sc1–C29": 2.63, "C27–C29": 1.45, "C29–C31": 1.52, "Sc1–H32": 2.21, "C31–H32": 1.24, "C31–C33": 1.51, "C27–C35": 1.39, "C33–C35": 1.45}, "bader_charge_e": "not given, as its basins were doubtful", "work_function_eV": {"the_layer_alone": 3.72, "with_it": 3.4}, "wavenumbers_cm-1": "40 47 66 86 105 112 118 129 148 152 171 180 200 218 224 237 260 263 276 285 297 311 316 332 363 389 406 421 452 478 519 539 572 605 607 672 688 698 711 752 764 771 776 786 798 806 831 833 862 870 872 917 990 1003 1004 1007 1010 1026 1043 1047 1051 1053 1055 1062 1080 1095 1112 1124 1133 1174 1227 1242 1246 1295 1320 1325 1329 1357 1359 1375 1391 1403 1410 1419 1424 1426 1428 1442 1479 1503 2043 2617 2630 2810 2821 2835 2856 2919 2928 2969 2991 3104 3117 3119 3121 3134 3139 3149", "structure_Å": "Sc1 0.00 0.00 5.37; C2 -0.08 -3.33 5.82; H3 -0.05 -4.32 5.31; H4 -1.10 -3.21 6.20; H5 0.60 -3.39 6.69; N6 0.23 -2.21 4.92; C7 1.61 -2.07 4.42; C8 2.63 -3.03 4.99; H9 2.83 -2.89 6.07; H10 3.65 -2.95 4.52; H11 2.31 -4.09 4.86; N12 1.91 -0.65 4.63; C13 3.25 -0.17 4.68; H14 3.31 0.79 5.21; H15 4.00 -0.87 5.11; H16 3.68 0.09 3.61; C17 -0.94 -0.06 7.67; H18 -1.88 -0.59 7.84; C19 -0.82 1.31 7.31; H20 -1.65 2.00 7.15; C21 0.56 1.61 7.18; H22 0.98 2.58 6.92; C23 1.29 0.43 7.46; H24 2.37 0.33 7.46; C25 0.36 -0.60 7.76; H26 0.61 -1.62 8.04; C27 -3.51 0.43 5.37; H28 -3.97 -0.40 5.89; C29 -2.43 0.32 4.41; H30 -1.96 -0.68 4.19; C31 -1.86 1.68 4.06; H32 -0.82 1.93 4.69; C33 -3.02 2.53 4.54; H34 -2.90 3.62 4.66; C35 -3.85 1.78 5.46; H36 -4.63 2.21 6.09; Sc(l) 0.24 2.50 3.01; Sc(l) -0.29 -2.74 2.97; Sc(l) -1.63 0.17 2.22; Sc(l) 1.70 -0.39 2.49; Sc(l) 2.77 -3.49 2.50; Sc(l) -4.64 0.99 3.27; Sc(l) -2.70 3.33 2.37"}, "notes": ["Sc(Me-amd)Cp2* is bound differently on the clean face (C to 1 Sc (×5)), so the two faces' values are of unlike states."], "doubts": ["Some of these results are doubtful; see the notes after them."], "notes_on_the_results": {"doubts": ["Sc(Me-amd)Cp2* has a moment in r²SCAN+rVV10 that differs from rev-vdW-DF2's by over 2 μB, so that energy may include the slab's own magnetism.", "Sc(Me-amd)Cp2* had the program's warning on its electronic state: lower energy magnetic state.", "Sc(Me-amd)Cp2* has a ring that lies on the surface, and holds its Sc by only one carbon, so it's well on the way to splitting.", "In rev-vdW-DF2 2 of 5 starts of Sc(Me-amd)Cp2* didn't stay as they were. The lowest of those became ScH(cyclo[CCHCHCHCH])(Me-amd)(Cp)*, 1.56 eV below the given state, which may be short-lived.", "On PET-MAD 38 of 112 starts of Sc(Me-amd)Cp2* broke up, so it may split as it lands. Its state is only the lowest that stayed whole.", "The layer alone has a moment in r²SCAN+rVV10 that differs from rev-vdW-DF2's by over 2 μB, so that energy may include the slab's own magnetism."]}, "run_times": ["a search for a fragment's layers with the learned potential PET-MAD (147 atoms): 5,693 s on 16 vCPUs (Intel Xeon).", "anneals by molecular dynamics, and relaxations with a learned potential, and not DFT (133 atoms): 142 s on one shared H100.", "relaxations with a learned potential, and not DFT, 2 runs (133 to 169 atoms): 1 to 49 s each on one shared H100.", "rev-vdW-DF2 relaxation of a slab in our DFT code, 10 runs (133 to 169 atoms): 154 to 4,362 s each on 16 vCPUs (AMD EPYC, Intel Xeon).", "rev-vdW-DF2 single point on a slab in our DFT code, with a search for lower electronic states, 3 runs (133 atoms): 47 to 595 s each on 16 vCPUs (AMD EPYC, Intel Xeon).", "a search for a fragment's poses with the learned potential PET-MAD (169 atoms): 4,027 s on 16 vCPUs (Intel Xeon).", "r²SCAN+rVV10 single point on a slab in our DFT code, with a search for lower electronic states, 4 runs (133 to 169 atoms): 312 to 9,547 s each on 16 vCPUs (Intel Xeon).", "optB88-vdW single point on a slab in our DFT code, with a search for lower electronic states, 2 runs (133 to 169 atoms): 69 to 130 s each on 16 vCPUs (AMD EPYC, Intel Xeon).", "RPBE single point on a slab in our DFT code, with a search for lower electronic states, 2 runs (133 to 169 atoms): 69 to 117 s each on 16 vCPUs (AMD EPYC, Intel Xeon).", "a run of our DFT code that needed more memory (169 atoms): 1,226 s on 16 vCPUs (Intel Xeon).", "rev-vdW-DF2 single point on a slab in our DFT code, with a search for lower electronic states (169 atoms): 1,827 s on 32 vCPUs (Intel Xeon).", "rev-vdW-DF2 force constants of an adsorbate by finite differences in our DFT code, 6 runs (169 atoms): 1,643 to 2,828 s each on 16 vCPUs (Intel Xeon)."]}